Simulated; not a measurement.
{"formula": "C10H10Cl2N2OS", "space_group": "P-1", "property": "band gap", "method": {"name": "HSE06, without phonons or spin–orbit coupling, but for the values that name the coupling", "program": "dft", "known_error": ""}, "notes": ["Coordinates of k are in the reciprocal axes of the conventional cell."], "values": {"band_gap_eV": 3.62, "gap_type": "direct", "valence_top_at": "zone-boundary point k = (0.5, −0.5, 0.5)", "conduction_bottom_at": "zone-boundary point k = (0.5, −0.5, 0.5)", "least_direct_gap_eV": 3.62, "band_gap_with_spin_orbit_eV": 3.62}, "structure": {"cell": {"a": 5.335, "b": 8.783, "c": 12.311, "alpha": 100.58, "beta": 94.16, "gamma": 92.9}, "sites": [["C", "2i", 0.0421, 0.3306, 0.2488], ["C", "2i", 0.0284, 0.766, 0.8526], ["C", "2i", 0.1073, 0.6733, 0.6644], ["C", "2i", 0.2363, 0.3143, 0.7346], ["C", "2i", 0.2441, 0.8646, 0.8673], ["C", "2i", 0.3248, 0.7733, 0.6771], ["C", "2i", 0.351, 0.1435, 0.4406], ["C", "2i", 0.3642, 0.308, 0.6287], ["C", "2i", 0.3697, 0.4254, 0.832], ["C", "2i", 0.3927, 0.8692, 0.7798], ["H", "2i", 0.054, 0.5983, 0.5847], ["H", "2i", 0.0443, 0.35, 0.7201], ["H", "2i", 0.1184, 0.1217, 0.5617], ["H", "2i", 0.2098, 0.4084, 0.2605], ["H", "2i", 0.2143, 0.1973, 0.753], ["H", "2i", 0.2513, 0.4473, 0.9007], ["H", "2i", 0.2973, 0.9374, 0.9473], ["H", "2i", 0.4312, 0.5352, 0.8105], ["H", "2i", 0.4068, 0.6738, 0.5195], ["H", "2i", 0.4388, 0.0543, 0.2081], ["O", "2i", 0.4612, 0.5999, 0.3814], ["N", "2i", 0.2629, 0.1926, 0.5439], ["N", "2i", 0.4627, 0.7637, 0.5839], ["S", "2i", 0.2202, 0.9791, 0.362], ["Cl", "2i", 0.1559, 0.2374, 0.0374], ["Cl", "2i", 0.3513, 0.6552, 0.1162]], "relaxed_in": "r²SCAN+rVV10", "starting_structure": "a measured one from the Crystallography Open Database"}, "ground_state": {"method": "r²SCAN+rVV10", "program": "dft", "energy_above_hull_meV_per_atom": 269, "band_gap_eV": 2.86, "magnetic_order": "none"}, "notes_on_the_results": {"notes": ["Spin–orbit coupling doesn't change the gap in r²SCAN on this structure, and so is taken not to change HSE06's.", "The remaining notes are on the crystal's structure and ground state.", "Its volume ends 6% smaller than in the measured structure from which it began. The calculation leaves out thermal and zero-point expansion."]}, "run_times": {"this_property": ["HSE06 single point with band energies (52 atoms, 20 k-points, bands at 6 k-points): 43 s on 32 vCPUs (Intel Xeon).", "r²SCAN single point, 2 runs (52 atoms): 6 s (20 k-points) and 19 s (84 k-points) on 16 vCPUs.", "r²SCAN single point with band energies, 2 runs (52 atoms, 20 k-points): 9 s (bands at 14 k-points) and 27 s (bands at 82 k-points) on 16 vCPUs.", "r²SCAN+SOC single point with band energies (52 atoms, 20 k-points, with a search for the band edges over many further k-points): 63 s on 16 vCPUs (Intel Xeon).", "Together these used 56 vCPU-minutes.", "Of these, the runs added for a study of the band edges with spin–orbit coupling (methods run: r²SCAN, r²SCAN+SOC) used 33 vCPU-minutes.", "A calculation may also rest on runs that weren't added for it."]}}